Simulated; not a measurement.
{"formula": "C16H12FeN8", "space_group": "C2/c", "property": "orbital make-up of the electronic states", "method": {"name": "r²SCAN+rVV10, with Löwdin's projections of the states", "program": "our DFT code", "known_error": "In our tests on 61 crystals, our DFT code and VASP agreed within 0.05 eV on a centre and 1 point on a share nine times in ten, but another choice of orbitals often changes a share by 10 to 60% of itself, and typically moves a centre by 0.1 eV, or by 0.3 for an early metal's d and 0.7 for a metal's p."}, "notes": ["Our DFT code projects the states on free atoms' orbitals, made orthogonal by Löwdin's method, and our own script averages over energy, so counts and shares are approximate.", "A shell's centre is the mean energy of the middle 80% of its filled states, over all its element's atoms, and its marks are the means around their 10% and 90% points. Its count includes its share of the bonds, so a formally empty shell has one too.", "What a shell has below the lowest energy that is counted, as in the 2s bands of N, O and F, is left out, so its count can be short.", "Energies are from the valence-band top, and states are counted down to −12 eV. A shell may have gaps between its marks, so its centre is a mean and needn't be a level. Weight in a distant band can pull a mark far out, and the centre too.", "The shares of the highest filled and the lowest empty state are means over any states that are degenerate with them. Those within 0.3 eV can differ, since a flatter band nearby can outweigh that state.", "The rest of the states lies in shells that aren't named, such as most elements' outer s, or in no orbital, as between the atoms. Most metals' empty p shells aren't projected on, so their neighbours' counts and shares take in part of that weight.", "The remaining notes are on the crystal's structure and ground state.", "The gap in r²SCAN+rVV10 is typically 20 to 30% too narrow, by our tests."], "caution": "The crystal's structure or ground state is in some doubt; see the notes after the results.", "values": {"filled_shells": {"Fe 3d": {"electrons_per_atom": 6.5, "centre_eV": -1.17, "lower_mark_eV": -6.2, "upper_mark_eV": 0.0}, "C 2p": {"electrons_per_atom": 2.5, "centre_eV": -5.87, "lower_mark_eV": -9.1, "upper_mark_eV": -2.9}, "N 2p": {"electrons_per_atom": 3.4, "centre_eV": -5.14, "lower_mark_eV": -8.0, "upper_mark_eV": -2.1}, "H 1s": {"electrons_per_atom": 0.6, "centre_eV": -6.37, "lower_mark_eV": -9.4, "upper_mark_eV": -4.2}}, "shares_within_0.3_eV_of_the_valence_band_top_percent": {"Fe 3d": 75, "N 2p": 13, "C 2p": 10, "the rest": 1}, "shares_within_0.3_eV_of_the_conduction_band_bottom_percent": {"C 2p": 62, "N 2p": 27, "Fe 3d": 5, "H 1s": 3, "the rest": 3}, "shares_of_the_highest_filled_state_percent": {"Fe 3d": 75, "N 2p": 17, "C 2p": 7, "the rest": 1}, "shares_of_the_lowest_empty_state_percent": {"C 2p": 57, "N 2p": 30, "Fe 3d": 7, "H 1s": 2, "the rest": 4}}, "structure": {"cell": {"a": 7.905, "b": 15.961, "c": 12.684, "beta": 97.89}, "sites": [["Fe", "4e", 0, 0.1052, 0.25], ["C", "8f", 0.024, 0.2544, 0.5767], ["C", "8f", 0.0754, 0.2744, 0.2232], ["C", "8f", 0.1337, 0.2414, 0.8729], ["C", "8f", 0.1552, 0.346, 0.1912], ["C", "8f", 0.1986, 0.1617, 0.8566], ["C", "8f", 0.2227, 0.3098, 0.8407], ["C", "8f", 0.196, 0.0209, 0.6313], ["C", "8f", 0.1962, 0.0826, 0.473], ["N", "8f", 0.1352, 0.1968, 0.2054], ["N", "8f", 0.1388, 0.0204, 0.1936], ["N", "8f", 0.2274, 0.4328, 0.4317], ["N", "8f", 0.1375, 0.1006, 0.3867], ["H", "8f", 0.0102, 0.227, 0.497], ["H", "8f", 0.0527, 0.3207, 0.5705], ["H", "8f", 0.1025, 0.4071, 0.2032], ["H", "8f", 0.1343, 0.106, 0.88], ["H", "8f", 0.134, 0.2239, 0.6229], ["H", "8f", 0.1788, 0.3729, 0.8522]], "relaxed_in": "r²SCAN+rVV10", "starting_structure": "a measured one from the Crystallography Open Database"}, "ground_state": {"method": "r²SCAN+rVV10", "program": "our DFT code", "energy_above_hull_meV_per_atom": 224, "magnetic_order": "none"}, "notes_on_the_results": {"notes": ["The remaining notes are on the crystal's structure and ground state.", "The crystal's relaxation moved far from the starting structure.", "Its volume ends 5% smaller and its cell's c ends 7% shorter than in the measured structure from which it began. The calculation leaves out thermal and zero-point expansion.", "An atom of Fe has a shortest bond of 1.92 Å, against 2.13 in the starting structure. So it may have ended in a lower spin state than the real crystal's, and then the structure, moments and gap aren't the real one's."]}, "run_times": {"this_property": ["Our DFT code, r²SCAN+rVV10 single point with density of states (74 atoms, 48 k-points, 320-point k-mesh for the density of states): 2.8 min on 16 vCPUs (AMD EPYC)."]}}